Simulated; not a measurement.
{"formula": "Y2PI2", "space_group": "P-3m1", "property": "orbital make-up of the electronic states", "method": {"name": "r²SCAN+rVV10, with Löwdin's projections of the states", "program": "our DFT code", "known_error": "In our tests on 61 crystals, our DFT code and VASP agreed within 0.05 eV on a centre and 1 point on a share nine times in ten, but another choice of orbitals often changes a share by 10 to 60% of itself, and typically moves a centre by 0.1 eV, or by 0.3 for an early metal's d and 0.7 for a metal's p."}, "notes": ["Our DFT code projects the states on free atoms' orbitals, made orthogonal by Löwdin's method, and our own script averages over energy, so counts and shares are approximate.", "A shell's centre is the mean energy of the middle 80% of its filled states, over all its element's atoms, and its marks are the means around their 10% and 90% points. Its count includes its share of the bonds, so a formally empty shell has one too.", "Energies are from the Fermi level, and states are counted down to −17 eV. A shell may have gaps between its marks, so its centre is a mean and needn't be a level. Weight in a distant band can pull a mark far out, and the centre too.", "Densities of states are of both spins, and are converged to about 5%, except beside narrow peaks and in dips. Those at the Fermi level are averaged over about 0.1 eV, so beside a steep edge they take in its tail.", "The rest of the states lies in shells that aren't named, such as most elements' outer s, or in no orbital, as between the atoms. Most metals' empty p shells aren't projected on, so their neighbours' counts and shares take in part of that weight.", "The d shell of Y is wide enough to take in part of the neighbours' states, so its weight in the filled states and at the Fermi level can be too high.", "These states are calculated without spin–orbit coupling, which would split I 5p."], "values": {"filled_shells": {"Y 4d": {"electrons_per_atom": 2.1, "centre_eV": null, "lower_mark_eV": null, "upper_mark_eV": -0.4}, "P 3p": {"electrons_per_atom": 4.0, "centre_eV": -3.37, "lower_mark_eV": -4.7, "upper_mark_eV": -2.7}, "I 5p": {"electrons_per_atom": 5.3, "centre_eV": -4.21, "lower_mark_eV": -5.4, "upper_mark_eV": -3.1}}, "states_at_the_fermi_level_per_eV_per_atom": 0.28, "mean_states_per_eV_per_atom_in_ranges_from_the_fermi_level": {"−1.5 to 0 eV": 0.13, "−0.3 to 0 eV": 0.26, "0 to 0.3 eV": 0.34, "0 to 1.5 eV": 0.33}, "shares_at_the_fermi_level_percent": {"Y 4d": 84, "I 5p": 7, "P 3p": 4, "the rest": 5}, "states_at_the_fermi_level_per_eV_per_atom_of_its_element": {"Y 4d": 0.59, "P 3p": 0.052, "I 5p": 0.052}}, "structure": {"cell": {"a": 4.089, "c": 10.541}, "sites": [["Y", "2d", "1/3", "2/3", 0.1409], ["P", "1a", 0, 0, 0], ["I", "2d", "1/3", "2/3", 0.6654]], "relaxed_in": "r²SCAN+rVV10", "starting_structure": "a calculated one from the Alexandria database"}, "ground_state": {"method": "r²SCAN+rVV10", "program": "our DFT code", "energy_above_hull_meV_per_atom": 0, "magnetic_order": "none"}, "notes_on_the_results": {"notes": ["Part of Y 4d lies far down, among the s bands, which pull its lower mark down to −9.6 eV, and can pull its centre too, which comes out at −3.60 eV, so neither is given as a value.", "Within 1.5 eV of the Fermi level the density of states, per eV and atom and averaged over about 0.1 eV, is highest (0.46) at +0.85 eV. Unaveraged, it is under 0.002, as in a gap or a very light band, from about −2.10 to −0.95 eV."]}, "run_times": {"this_property": ["Our DFT code, r²SCAN+rVV10 single point with density of states (5 atoms, 400 k-points, 2,527-point k-mesh for the density of states): 19 s on 16 vCPUs (Intel Xeon)."]}}